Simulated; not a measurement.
{"formula": "La6Bi2Sb3Te", "space_group": "C2/m", "property": "plasma frequency and Fermi velocity", "method": {"name": "r²SCAN+rVV10", "program": "The DFT code and BoltzTraP2 26.3.1", "known_error": "In our tests on 28 metals, its plasma frequencies missed the measured ones by 13% in the median and were mostly too high, most of all in the magnets Fe and FeSn, at 1.7 and 2.6 times the measured."}, "notes": ["BoltzTraP2 interpolated the bands from 144 irreducible k-points. The sums over the Fermi surface are at 300 K, without spin–orbit coupling. The plasma frequency is Drude's, unscreened. All electrons are taken to have one mean free path λ, which isn't calculated. Correlations that make electrons heavier are left out."], "values": {"plasma_frequency_eV": 2.6, "rms_fermi_velocity_1e5_m_per_s": 6.28, "resistivity_times_mean_free_path_1e-16_ohm_m2": 47.3, "lowest_plasma_frequency_eV": 2.27, "highest_plasma_frequency_eV": 2.81, "resistivity_times_mean_free_path_along_best_axis_1e-16_ohm_m2": 41.4, "resistivity_times_mean_free_path_along_worst_axis_1e-16_ohm_m2": 60.3}, "structure": {"cell": {"a": 20.189, "b": 4.634, "c": 9.263, "beta": 103.32}, "sites": [["La", "4i", 0.1659, 0, 0.0857], ["La", "4i", 0.1687, 0, 0.5813], ["La", "4i", 0.4989, 0, 0.7556], ["Bi", "4i", 0.3342, 0, 0.1683], ["Sb", "2a", 0, 0, 0], ["Sb", "4i", 0.3342, 0, 0.6662], ["Te", "2c", 0, 0, 0.5]], "relaxed_in": "r²SCAN+rVV10", "starting_structure": "a calculated one from the Alexandria database"}, "ground_state": {"method": "r²SCAN+rVV10", "program": "dft", "energy_above_hull_meV_per_atom": 2, "magnetic_order": "none"}, "notes_on_the_results": {"notes": ["The plasma frequency is 2.81 eV along b, 2.68 at 4° from the normal to the ab plane and 2.27 at 4° from a, with a root mean square of 2.60. On their own k-mesh, these sums have 0.23 states per eV and atom at the Fermi level.", "The resistivity times λ is 41.4 × 10⁻¹⁶ Ω m² along b, 44.1 at 2° from the normal to the ab plane and 60.3 at 2° from a, with a harmonic mean of 47.3."]}, "run_times": {"this_property": ["r²SCAN+rVV10 single point with band energies, 3 runs (12 atoms, 120 k-points): from 44 s (bands at 58 k-points) to 2.5 min (bands at 320 k-points) on 16 vCPUs (Intel Xeon), summing to 4.1 min.", "BoltzTraP2, band interpolation and Boltzmann transport, 2 runs (12 atoms, 3 bands): 3 s (58 irreducible k-points) and 3 s (144 irreducible k-points) on 4 vCPUs (AMD EPYC).", "Together these used 67 vCPU-minutes."]}}